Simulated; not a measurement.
{"formula": "Eu2Fe2Ge2C", "space_group": "C2/m", "property": "electric field gradients and quadrupole couplings", "method": {"name": "r²SCAN", "program": "dft", "known_error": "In our tests on 74 crystals, none a known magnet or with a U, 83 quadrupole couplings lay typically 10% from the measured ones, but small ones can be far off, and in four salts with nearly degenerate d orbitals Fe's Mössbauer splittings were mostly 1.6 to 3 times too large."}, "notes": ["The gradients are for atoms at rest. Vzz is the tensor's principal value of largest size. A coupling is the size of eQVzz/h, for the isotope's tabulated quadrupole moment Q (Stone, IAEA, INDC(NDS)-0833, 2021).", "Spin–orbit coupling is left out, which can move the gradients at and beside Eu. In our tests it moved some heavy elements' by next to nothing, and Bi's in Bi₂Se₃ by over half.", "We haven't compared a gradient at Eu with measurement, so the known error doesn't cover it.", "The remaining notes are on the crystal's structure and ground state.", "r²SCAN puts Eu's filled 4f levels too high, which narrows the gap of a compound of divalent Eu or closes it, and its volume can be 5% too small. It also binds trivalent Eu too weakly, by about 0.6 eV for each Eu atom beyond its usual error, in our test against measurement. r²SCAN puts the magnetic metals Cr, Fe and Co too low in energy beside many of their compounds, so one that has been made can seem unstable, most of all where that element is among its competing phases.", "r²SCAN can give a metal moments that are too large, or that the real one lacks, and can choose the wrong order."], "caution": "Some of these results are doubtful; see the notes after them.", "values": {"sites": {"Eu": {"Vzz_1e21_V_per_m2": -4.16, "asymmetry": 0.47, "isotope": "151Eu", "quadrupole_coupling_size_MHz": 90.8, "highest_NQR_line_MHz": 26.2}, "Fe": {"Vzz_1e21_V_per_m2": -5.43, "asymmetry": 0.29}, "Ge": {"Vzz_1e21_V_per_m2": 13.5, "asymmetry": 0.42, "isotope": "73Ge", "quadrupole_coupling_size_MHz": 64.1, "highest_NQR_line_MHz": 10.5}, "C": {"Vzz_1e21_V_per_m2": -2.74, "asymmetry": 0.26}}}, "structure": {"cell": {"a": 11.103, "b": 4.121, "c": 7.15, "beta": 129.24}, "sites": [["Eu", "4i", 0.4405, 0, 0.7056], ["Fe", "4i", 0.1918, 0, 0.0866], ["Ge", "4i", 0.1706, 0, 0.7282], ["C", "2a", 0, 0, 0]], "relaxed_in": "r²SCAN", "starting_structure": "a calculated one from the Open Quantum Materials Database"}, "ground_state": {"method": "r²SCAN", "program": "dft", "energy_above_hull_meV_per_atom": 84, "magnetic_order": "ferrimagnetic", "kind_of_order_is_decided_in_this_method": false}, "notes_on_the_results": {"notes": ["At Fe, Ge and C, a coarser mesh of k-points may change the gradient by up to a quarter, or by 0.04 × 10²¹ V/m² where it is small.", "The gradients are those of the magnetic state, whose order, uneven filling of the orbitals or slight distortion can give a site a gradient or an asymmetry that the structure's symmetry forbids. Where it makes a site's atoms differ, the largest is given. Vzz runs from −4.16 to +3.52 at Eu, from −5.43 to −4.56 at Fe and from +11.3 to +13.5 at Ge. An NQR line leaves out the hyperfine field of that order, which would split it.", "The remaining notes are on the crystal's structure and ground state.", "The magnetic order is undecided, since the lowest states are too close to rank with confidence.", "In its magnetic order, a distortion shifts atoms by up to 0.02 Å, which is averaged out in the structure that is given."]}, "run_times": {"this_property": ["r²SCAN single point with electric field gradients, 2 runs (7 atoms, spin-polarised): 3.6 min (1,512 k-points) and 8.2 min (3,200 k-points) on 16 vCPUs (Intel Xeon)."]}}